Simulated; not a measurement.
{"formula": "TiGeVO6", "space_group": "P4_2nm", "property": "lattice thermal conductivity", "of": {"temperature_K": 300}, "method": {"name": "harmonic phonons by finite displacements in r²SCAN+U", "program": "Our DFT code for the forces and phonopy 4.13 for the interpolation, with our own scripts for the force constants and sums", "known_error": "In our tests of r²SCAN, 11 of 136 crystals with a measured structure had an imaginary mode, and in 7 crystals whose lowest mode was at 20i to 73i cm⁻¹, VASP's lay within 9 cm⁻¹ of it."}, "notes": ["The remaining notes are on the crystal's structure and ground state.", "r²SCAN+U can choose the wrong magnetic order, or give one to a crystal that really has none.", "A U can give moments to a compound with one d electron that really has none, as it does the metal SrVO₃, and VO₂, whose ions really pair."], "caution": "Some of these results are doubtful; see the notes after them.", "values": {"conductivity_W_per_m_K": null}, "structure": {"cell": {"a": 4.486, "c": 8.824}, "sites": [["Ti", "2a", 0, 0, 0], ["Ge", "2a", 0, 0, 0.3387], ["V", "2a", 0, 0, 0.6708], ["O", "4c", 0.1911, 0.1911, 0.5029], ["O", "4c", 0.1986, 0.1986, 0.1783], ["O", "4c", 0.2018, 0.2018, 0.8404]], "relaxed_in": "r²SCAN+U (U = 1.4 eV on Ti and 1 eV on V)", "starting_structure": "a calculated one from the Alexandria database"}, "ground_state": {"method": "r²SCAN+U", "program": "our DFT code", "energy_above_hull_meV_per_atom": 16, "magnetic_order": "antiferromagnetic"}, "notes_on_the_results": {"notes": ["No conductivity was calculated, since the Boltzmann equation needs every phonon to be real.", "There are imaginary modes at 3 of the 6 wavevectors that were calculated. The lowest calculated mode is 29i cm⁻¹ at A. It has 43% of its kinetic energy on Ti, 38% on V and 16% on Ge, and moves the atoms mostly perpendicular to c. Ti moves furthest. So the crystal would distort at 0 K, unless zero-point motion prevents it. Heat can make such a structure stable, which harmonic phonons can't show."]}, "run_times": {"this_property": ["Our DFT code, r²SCAN+U single point (18 atoms, 128 k-points, spin-polarised): 52 s on 4 vCPUs (AMD EPYC).", "Our DFT code, r²SCAN+U single point, 73 runs (spin-polarised): from 22 s (18 atoms, 128 k-points) to 78 s (36 atoms, 64 k-points) on 16 vCPUs (AMD EPYC), summing to 60 min.", "Our DFT code, PBEsol+U single point, 5 runs (18 atoms, spin-polarised): from 9 s (36 k-points, light settings) to 33 s (216 k-points) on 4 vCPUs (AMD EPYC), summing to 83 s.", "Our DFT code, PBEsol+U search for the lowest filling of the orbitals, 2 runs (18 atoms, 18 k-points, spin-polarised, light settings): 8 to 35 s each on 4 vCPUs (AMD EPYC).", "Our DFT code, PBEsol+U relaxation (18 atoms, 75 k-points, spin-polarised, 6 steps): 15 s on 16 vCPUs (AMD EPYC).", "Our DFT code, PBEsol+U single point with band energies, 2 runs (18 atoms, 216 k-points, spin-polarised): 15 s (bands at 21 k-points) and 29 s (bands at 87 k-points) on 16 vCPUs (AMD EPYC).", "Our DFT code, PBEsol+U DFPT permittivity and Born charges with their ground state (18 atoms, 100 k-points, further k-points of its own for the field's response, spin-polarised): 62 s on 16 vCPUs (AMD EPYC).", "phonopy, phonon spectrum and thermal properties from given force constants (18 atoms): 3 s on 4 vCPUs (AMD EPYC).", "phonopy, phonon density of states from given force constants (18 atoms): 2 s on 4 vCPUs (AMD EPYC).", "Together these used 17 vCPU-hours."]}}